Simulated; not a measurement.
{"formula": "Cs4CuAgP2", "space_group": "C2/m", "property": "refractive index and optical absorption", "method": {"name": "r²SCAN+rVV10 by independent particles, moved to HSE06's gap, without excitons, local fields, phonons or spin–orbit coupling", "program": "dft", "known_error": "In our tests on 54 crystals with direct gaps over 1.2 eV, it missed the refractive index measured below the gap by 3% on average, while Abbe numbers were about a quarter too high, and absorption near the edge was often only half the measured."}, "notes": ["The onsets share the error of HSE06's gap. In our tests on 80 compounds of Cu or Ag, HSE06 missed the measured gap by 0.35 eV on average, and was usually too narrow."], "caution": "Some of these results are doubtful; see the notes after them.", "structure": {"cell": {"a": 7.687, "b": 10.932, "c": 6.252, "beta": 91.08}, "sites": [["Cs", "8j", 0.1474, 0.3304, 0.2505], ["Cu", "2a", 0, 0, 0], ["Ag", "2c", 0, 0, 0.5], ["P", "4i", 0.2244, 0, 0.2304]], "relaxed_in": "r²SCAN+rVV10", "starting_structure": "a calculated one from the Open Quantum Materials Database"}, "values": {"refractive_index_at_long_wavelengths": 2.54, "electronic_permittivity": 6.46, "refractive_index_at_589_nm": 3.17, "refractive_index_at_589_nm_by_polarisation": {"along b": 2.58, "at 28° from a": 3.32, "at 27° from c": 3.54}, "birefringence_at_long_wavelengths": 0.298, "birefringence_at_589_nm": 0.961, "abbe_number": null, "onset_of_direct_absorption_at_1_per_μm_eV": 1.78, "onset_above_band_gap_eV": 0.21, "onset_of_direct_absorption_at_10_per_μm_eV": 2.39, "direct_absorption_at_589_nm_per_μm": 4.5, "efficiency_of_an_ideal_solar_cell_0.5_μm_thick_by_direct_absorption_percent": 23.8}, "ground_state": {"method": "r²SCAN+rVV10", "program": "dft", "energy_above_hull_meV_per_atom": 2, "magnetic_order": "none"}, "notes_on_the_results": {"notes": ["Every transition is moved up by 0.48 eV, which makes the least direct gap 1.67 eV, as in HSE06. The band gap in HSE06 is 1.56 eV, and without phonons nothing is absorbed between the two.", "The transition across r²SCAN+rVV10's least direct gap, at Γ, is weak: its Kane energy 2|p|²/m is 0.39 eV, as a mean over polarisations. The first transition at that point whose mean Kane energy is 1 eV or more lies 0.73 eV higher.", "Some polarisation reaches 1 per μm at 1.70 eV, and at 2.11 eV all of them do, a spread of 0.41 eV. The first polarisation lies along b and the last nearly perpendicular to the ab plane, 90° apart.", "Up to 9 eV, the mean ε₂, smoothed by 0.1 eV, has a peak of 7.4 at 3.9 eV.", "Light of 589 nm lies above the direct gap, so the index there is the real part of a complex one, which we haven't tested and which can change fast with the wavelength. The mean index rises by 0.2892 from 656 to 486 nm, for an Abbe number of 7.5, which doesn't count, since the crystal absorbs at or near those wavelengths.", "Sunlight (AM1.5G) offers 26.8 mA/cm² above the band gap of 1.56 eV, of which a film 500 nm thick on a mirror, with no reflection at its front, absorbs 20.6 by direct transitions. With only the radiative loss of a perfect absorber with that gap, a film's efficiency would be 23.8%.", "The remaining notes are on the crystal's structure and ground state.", "At its size, the gap in r²SCAN+rVV10 is typically 20 to 40% too narrow, by our tests, and can be under half the real one."]}, "run_times": {"this_property": ["HSE06 single point with band energies (8 atoms, 64 k-points, bands at 1 k-point): 18 s on 16 vCPUs (AMD EPYC).", "r²SCAN+rVV10 single point with independent-particle optics (8 atoms, 72 k-points, 36-point k-mesh for the optics, 88 bands, k·p interpolation between the k-points): 50 s on 4 vCPUs (AMD EPYC).", "r²SCAN+rVV10 single point with independent-particle optics (8 atoms, 72 k-points, 1 k-point for the optics, 14 empty bands): 30 s on 4 vCPUs (Intel Xeon).", "Together these used 10 vCPU-minutes."]}}